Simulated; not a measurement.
{"formula": "Ag2NpBr5", "space_group": "P1", "property": "refractive index and optical absorption", "method": {"name": "r²SCAN+rVV10 by independent particles, moved to HSE06's gap, without excitons, local fields, phonons or spin–orbit coupling", "program": "dft", "known_error": "We have no test on magnets, and in our tests on 54 other crystals with direct gaps over 1.2 eV, it missed the refractive index measured below the gap by 3% on average."}, "notes": ["In a magnet one shift for all transitions is crude, and those within an ion's own shell, which colour many such crystals, are missing. With Np, spin–orbit coupling could lower the edge by anything from almost nothing to about 1.2 eV, and no value from this spectrum is corrected for that. If p, d or f levels of Np form a band edge, spin–orbit coupling mixes them, which can brighten a weak or forbidden transition, though not one that parity forbids, and can shrink the spread between polarisations. r²SCAN+rVV10 misplaces the f levels of Np, so the transitions from or to them are unreliable.", "Spin–orbit coupling, which is left out, splits a partly filled f shell, and may change the gap and this spectrum markedly.", "The onsets share the error of HSE06's gap. We have no test on such magnets, and in our tests on four magnetic dioxides of actinides HSE06 missed the measured gap by 0.3 eV on average.", "Coordinates of k are in the reciprocal axes of the conventional cell.", "The remaining notes are on the crystal's structure and ground state.", "A partly filled 5f shell has several states in r²SCAN, and a calculation can end in one that is up to 0.1 eV per atom above the lowest, with another gap and another ranking of the magnetic orders.", "The ground state's moments on neptunium are the spins alone, without the orbital moments that spin–orbit coupling brings. The real moments on neptunium, and their order, may be quite different, or they may vanish.", "r²SCAN puts the filled 5f levels of neptunium too high and the empty ones too low, so the real gap may be much wider than r²SCAN's, as it was by 1.5 to 2 eV in our tests of three dioxides.", "With spin–orbit coupling a gap in r²SCAN+rVV10 is usually too narrow, so it needn't be nearer the real one than the gap without.", "r²SCAN+rVV10 can choose the wrong magnetic order, or give one to a crystal that really has none."], "caution": "The crystal's structure or ground state is in some doubt; see the notes after the results.", "values": {"refractive_index_at_long_wavelengths": 2.03, "electronic_permittivity": 4.12, "refractive_index_at_589_nm": 2.09, "refractive_index_at_589_nm_by_polarisation": {"at 50° from a": 2.07, "at 18° from c": 2.08, "at 26° from b": 2.13}, "birefringence_at_long_wavelengths": 0.044, "birefringence_at_589_nm": 0.055, "abbe_number": 21, "onset_of_direct_absorption_at_1_per_μm_eV": 3.17, "onset_above_band_gap_eV": 0.13, "onset_of_direct_absorption_at_10_per_μm_eV": 4.08, "direct_absorption_at_589_nm_per_μm": 0, "efficiency_of_an_ideal_solar_cell_0.5_μm_thick_by_direct_absorption_percent": 2.3}, "structure": {"cell": {"a": 5.859, "b": 6.93, "c": 7.029, "alpha": 81.4, "beta": 64.98, "gamma": 65.98}, "sites": [["Ag", "1a", 0, 0, 0], ["Ag", "1a", -0.2054, 0.6064, 0.7705], ["Np", "1a", 0.6149, 1.1982, 0.554], ["Br", "1a", 0.1162, 0.1874, 0.5633], ["Br", "1a", 0.5122, 0.0059, 0.9652], ["Br", "1a", 0.7106, 0.4039, 0.1623], ["Br", "1a", 0.3002, 0.6058, 0.7697], ["Br", "1a", 0.9208, 0.7822, 0.3702]], "relaxed_in": "r²SCAN+rVV10", "starting_structure": "a calculated one from the Alexandria database"}, "ground_state": {"method": "r²SCAN+rVV10", "program": "dft", "energy_above_hull_meV_per_atom": 84, "magnetic_order": "ferromagnetic", "kind_of_order_is_decided_in_this_method": false}, "notes_on_the_results": {"notes": ["Every transition is moved up by 1.30 eV, which makes the least direct gap 3.09 eV, as in HSE06. The band gap in HSE06 is 3.04 eV, and without phonons nothing is absorbed between the two.", "The transition across r²SCAN+rVV10's least direct gap, at the zone-boundary point k = (0.5, 0.5, 0.5), is forbidden or nearly so: its Kane energy 2|p|²/m is under 0.01 eV. No transition at that point up to 3.0 eV higher has a mean Kane energy of 1 eV.", "Some polarisation reaches 1 per μm at 3.15 eV, and at 3.29 eV all of them do, a spread of 0.15 eV. The first polarisation lies at 31° from a and the last nearly perpendicular to the ab plane, 85° apart. In between, the strongest absorption falls back to 1.7 per μm, at 3.24 eV.", "Up to 10 eV, the mean ε₂, smoothed by 0.1 eV, has peaks of 1.8 at 5.0 eV and 5.3 at 7.9 eV.", "Sunlight (AM1.5G) offers 1.6 mA/cm² above the band gap of 3.04 eV, of which a film 500 nm thick on a mirror, with no reflection at its front, absorbs 0.9. With only the radiative loss of a perfect absorber with that gap, a film's efficiency would be 2.3%.", "The remaining notes are on the crystal's structure and ground state.", "The crystal's relaxation moved far from the starting structure.", "The magnetic order is undecided, since the lowest states are too close to rank with confidence."]}, "run_times": {"this_property": ["HSE06 single point with band energies, 2 runs (8 atoms, 36 k-points, bands at 9 k-points, spin-polarised): 5.4 to 7.1 min each on 16 vCPUs (Intel Xeon).", "PBEsol+U single point, 2 runs (8 atoms, 12 k-points, spin-polarised): 4 to 55 s each on 4 vCPUs (AMD EPYC).", "PBEsol+U search for the lowest filling of the orbitals (8 atoms, 12 k-points, spin-polarised, light settings): 40 s on 4 vCPUs (AMD EPYC).", "r²SCAN+rVV10 single point with independent-particle optics, 2 runs (8 atoms, 224 k-points, spin-polarised): 8.5 min (1 k-point for the optics, 28 empty bands) and 18 min (54 empty bands, k·p interpolation between the k-points) on 16 vCPUs (Intel Xeon).", "Together these used 10 vCPU-hours."]}}